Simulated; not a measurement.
{"formula": "VZn2Ga", "space_group": "P4/mmm", "property": "magnetic moments under pressure", "method": {"name": "r²SCAN, from cells of slightly less and more volume with the shape and atoms relaxed, at 0 K", "program": "dft", "known_error": "In our tests of r²SCAN on three strongly magnetic metals, the net moment's fall with pressure was within 12% of the measured one in two of them, but three times too small in YFe₂, and in 29 crystals whose d ln m/d ln V was 1 or more, another meta-GGA found no magnetic order in half, and typically differed by a factor of two in the rest."}, "caution": "The crystal's structure or ground state is in some doubt; see the notes after the results.", "values": {"log_moment_slope_with_log_volume": 5.26, "hydrostatic_bulk_modulus_GPa": 110}, "structure": {"cell": {"a": 3.766, "c": 3.915}, "sites": [["V", "1a", 0, 0, 0], ["Zn", "2e", 0, 0.5, 0.5], ["Ga", "1c", 0.5, 0.5, 0]], "relaxed_in": "r²SCAN", "starting_structure": "a calculated one from the Alexandria database"}, "ground_state": {"method": "r²SCAN", "program": "dft", "energy_above_hull_meV_per_atom": 0, "magnetic_order": "antiferromagnetic"}, "notes_on_the_results": {"notes": ["With 2% less and more volume (steps of 0.02 in ln V), and the shape and atoms relaxed, in the same magnetic order, the pressure changes by +2.30 and −2.12 GPa, which is a bulk modulus of 110 GPa. Each 1% of volume changes a by 0.32% and c by 0.37%.", "The integral of the spin density's size, which is 0.40 μB per atom, changes by −11.54% when squeezed and by +9.49% when stretched, so d ln m/d ln V is 5.26.", "The remaining notes are on the crystal's structure and ground state.", "Only some starts reach its moments, and DFT often gives such a metal moments that the real one lacks, so this one's may not be real.", "In its magnetic order, a distortion strains the crystal by up to 0.7%, which is averaged out in the structure that is given."]}, "run_times": {"this_property": ["r²SCAN relaxation in a fixed cell, 6 runs (8 atoms, 800 k-points, spin-polarised, 1 step): 8 to 13 s each on 16 vCPUs (AMD EPYC), summing to 68 s."]}}